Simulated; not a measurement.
{"formula": "Cs2KSb2Cl9", "space_group": "P-3m1", "property": "band gap", "method": {"name": "HSE06, without phonons or spin–orbit coupling, but for the values that name the coupling", "program": "dft", "known_error": "In our tests on 31 oxides and halides of Zn, Cd, Ga, In, Ge, Sn or Sb, HSE06's gap was nearly always narrower than the measured one, by 0.55 eV on average."}, "notes": ["HSE06's band edges were sought on its k-mesh, at points where the ground state's bands lie at or near their edges, and where its own levels pointed to a narrower gap. So a place that symmetry doesn't fix is usually taken from those bands, and is only rough.", "The change that spin–orbit coupling makes to the gap is from HSE06 made self-consistent with it.", "Coordinates of k are in the reciprocal axes of the conventional cell."], "values": {"band_gap_eV": 2.91, "gap_type": "indirect", "valence_top_at": "Γ", "conduction_bottom_at": "near k = (0, 0.17, 0.42)", "least_direct_gap_eV": 2.96, "least_direct_gap_at": "Γ", "band_gap_with_spin_orbit_eV": 2.64, "least_direct_gap_with_spin_orbit_eV": 2.78}, "structure": {"cell": {"a": 7.417, "c": 9.251}, "sites": [["Cs", "2d", "1/3", "2/3", 0.3332], ["K", "1a", 0, 0, 0], ["Sb", "2d", "1/3", "2/3", 0.8097], ["Cl", "3e", 0.5, 0, 0], ["Cl", "6i", 0.1685, 0.8315, 0.6637]], "relaxed_in": "r²SCAN+rVV10", "starting_structure": "a calculated one, made by putting other elements into a structure from the Materials Project or the Crystallography Open Database and relaxing it with the learned potential PET-OMat"}, "ground_state": {"method": "r²SCAN+rVV10", "program": "dft", "energy_above_hull_meV_per_atom": 22, "band_gap_eV": 2.46, "band_gap_with_spin_orbit_eV": 2.2, "magnetic_order": "none"}, "run_times": {"this_property": ["HSE06 single point with band energies, 2 runs (14 atoms, 18 k-points): 13 s (bands at 1 k-point) and 14 s (bands at 3 k-points) on 16 vCPUs.", "HSE06+SOC single point with band energies (14 atoms, 18 k-points, bands at 1 k-point): 43 s on 32 vCPUs (AMD EPYC).", "Together these used 30 vCPU-minutes."]}}